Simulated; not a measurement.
{"formula": "Nb2Cr3Ir", "space_group": "P6_3/mmc", "property": "orbital make-up of the electronic states", "method": {"name": "r²SCAN, with Löwdin's projections of the states", "program": "our DFT code", "known_error": "In our tests on 61 crystals, our DFT code and VASP agreed within 0.05 eV on a centre and 1 point on a share nine times in ten, but another choice of orbitals often changes a share by 10 to 60% of itself, and typically moves a centre by 0.1 eV, or by 0.3 for an early metal's d and 0.7 for a metal's p."}, "notes": ["Our DFT code projects the states on free atoms' orbitals, made orthogonal by Löwdin's method, and our own script averages over energy, so counts and shares are approximate.", "A shell's centre is the mean energy of the middle 80% of its filled states, over all its element's atoms, and its marks are the means around their 10% and 90% points. Its count includes its share of the bonds, so a formally empty shell has one too.", "Energies are from the Fermi level, and states are counted down to −12 eV, or −17 for Nb 4d and Cr 3d. A shell may have gaps between its marks, so its centre is a mean and needn't be a level. Weight in a distant band can pull a mark far out, and the centre too.", "Densities of states are of both spins, and are converged to about 5%, except beside narrow peaks and in dips. Those at the Fermi level are averaged over about 0.1 eV, so beside a steep edge they take in its tail.", "The rest of the states lies in shells that aren't named, such as most elements' outer s, or in no orbital, as between the atoms. Most metals' empty p shells aren't projected on, so their neighbours' counts and shares take in part of that weight.", "These states are calculated without spin–orbit coupling, which would split Ir 5d.", "The remaining notes are on the crystal's structure and ground state.", "r²SCAN puts the magnetic metals Cr, Fe and Co too low in energy beside many of their compounds, so one that has been made can seem unstable, most of all where that element is among its competing phases.", "A non-collinear magnetic order, of which none was calculated, may be lower.", "r²SCAN can give a metal moments that are too large, or that the real one lacks, and can choose the wrong order."], "caution": "The crystal's structure or ground state is in some doubt; see the notes after the results.", "structure": {"cell": {"a": 4.94, "c": 8.312}, "sites": [["Nb", "4f", "1/3", "2/3", 0.0675], ["Cr", "6h", 0.8253, 0.6506, 0.25], ["Ir", "2a", 0, 0, 0]], "relaxed_in": "r²SCAN", "starting_structure": "a calculated one from the Alexandria database"}, "values": {"filled_shells": {"Nb 4d": {"electrons_per_atom": 4.2, "centre_eV": -2.3, "lower_mark_eV": -4.8, "upper_mark_eV": -0.4}, "Cr 3d": {"electrons_per_atom": 5.1, "centre_eV": -2.17, "lower_mark_eV": -4.4, "upper_mark_eV": -0.6}, "Ir 5d": {"electrons_per_atom": 7.8, "centre_eV": -3.84, "lower_mark_eV": -5.0, "upper_mark_eV": -1.4}}, "states_at_the_fermi_level_per_eV_per_atom": 0.82, "mean_states_per_eV_per_atom_in_ranges_from_the_fermi_level": {"−1.5 to 0 eV": 1.04, "−0.3 to 0 eV": 0.81, "0 to 0.3 eV": 1.08, "0 to 1.5 eV": 1.0}, "shares_at_the_fermi_level_percent": {"Cr 3d": 44, "Nb 4d": 40, "Ir 5d": 9, "the rest": 8}, "states_at_the_fermi_level_per_eV_per_atom_of_its_element": {"Nb 4d": 0.97, "Cr 3d": 0.72, "Ir 5d": 0.42}}, "ground_state": {"method": "r²SCAN", "program": "our DFT code", "energy_above_hull_meV_per_atom": 155, "magnetic_order": "antiferromagnetic"}, "notes_on_the_results": {"notes": ["Within 1.5 eV of the Fermi level the density of states, per eV and atom and averaged over about 0.1 eV, is highest (1.44) at −1.25 eV. Within 1.5 eV of the Fermi level it is lowest (0.77) at −0.05 eV.", "The remaining notes are on the crystal's structure and ground state.", "In its magnetic order, a distortion strains the crystal by up to 2.2% and shifts atoms by up to 0.05 Å, which is averaged out in the structure that is given."]}, "run_times": {"this_property": ["Our DFT code, r²SCAN single point with density of states (12 atoms, 320 k-points, 1,800-point k-mesh for the density of states, spin-polarised): 2.9 min on 16 vCPUs (AMD EPYC)."]}}